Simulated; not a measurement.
{"material": "amorphous SiO₂/largely crystalline HfO₂ with an oxide layer of 75% Nb and 25% La", "family": "dipole layers between amorphous silica and largely crystalline hafnia", "design": {"dopant": "Nb", "codopant": "La", "share": 25}, "added_cations_1e14_per_cm2": {"La": 1.81, "Nb": 5.44}, "method": "Learned potentials made this structure. NEP89 quenched the two films, and PET-MAD relaxed them, and then, with every mass set to 25 u, melted the middle of the stack at 5000 K, held it at 3200 K for 4.5 ps, cooled it to 1400 K in 9 ps and then to 100 K, and relaxed it. r²SCAN at 500 eV (PAW, Γ point, dipole correction) then relaxed it for up to 12 steps, towards 0.12 eV/Å. Atoms tagged 0 stayed where the potentials put them, and those tagged 2 moved as one body. The undoped stacks' and crystalline oxides' values were calculated beforehand in the DFT code, with the same PAW files. A threshold shift is the vacuum step of a blank, which is the same stack with a layer of HfO₂, less this stack's.", "check_against_measurements": "This method missed its check: for six elements, differences between mean shifts were 0.32 V off, where 0.25 was allowed and predicting no change gives 0.44. That supports a large change's direction, and not its size. The other quantities are unchecked. No measured shift was compared for Nb.", "limits": "There is no silicon channel, gate metal or fixed charge, and the layer was put at the interface by hand. The potentials have no explicit long-range electrostatics. PET-MAD's energies favour large dipoles more than r²SCAN's do, so it probably exaggerates differences between layers. The slab's free faces can set its gap. The melt's height is fixed by an assumed volume for each oxide, which the added thickness mostly repeats.", "note": "This is one small glass. Its step scatters from glass to glass by 0.6 to 1.2 V, depending on the layer, so only the mean of many is a prediction. A state's shares are as the DFT code divides it among the atoms, and another division would give other shares.", "zero_of_the_shifts": "The blank only adds HfO₂ to HfO₂, which should shift nothing, yet its vacuum step lies 0.26 ± 0.05 V from that of the stack with no layer, for an unknown cause. So the zero of these shifts is unsure by about that much, and those from the blank were mostly more negative than the measured ones. This layer's mean shift is negative from the blank and positive from the stack with no layer, so the calculation doesn't show which way it moves a threshold.", "threshold_shift_of_all_cells_V": {"mean": -0.256, "standard_error": 0.071, "cells": 127, "mean_from_the_stack_with_no_layer": 0.009}, "r2SCAN": {"vacuum_step_hafnia_less_silica_eV": -1.063, "slab_gap_eV": 3.137, "highest_filled_state_shares": {"O": 0.95, "Si": 0.0, "Hf": 0.05, "La": 0.0, "Nb": 0.0}, "lowest_empty_state_shares": {"O": 0.32, "Si": 0.03, "Hf": 0.0, "La": 0.0, "Nb": 0.65}, "threshold_shift_V": 0.295, "largest_force_left_eV_per_angstrom": 0.456, "dopants": {"La": {"effective_coordination_number": 5.5, "oxygen_bond_angstrom": 2.439, "share_of_its_oxygens_on_Si": 0.42, "share_of_its_oxygens_on_Hf": 0.25}, "Nb": {"effective_coordination_number": 4.58, "oxygen_bond_angstrom": 1.92, "share_of_its_oxygens_on_Si": 0.44, "share_of_its_oxygens_on_Hf": 0.33}}, "Si_O_Si_bridges": 41, "oxygens_on_one_Si": 14, "O_O_bonds": 0}, "structure_from_the_learned_potentials": {"cell_angstrom": [10.5, 10.5, 30.0], "elements": "O Si Si O O Si Si O O Si O O O O O O Si Si O O O O O Si O O O O O Si O O Si Si Si O O O O O Si O Si O O Si O Si O O O O O O Si Si Si O Si O Si O O O O O Si Si Si O O O O O Hf O O O O O Hf O Hf O Hf O O O O Hf O O O O O Hf O Hf Hf O Hf O O Hf Hf O O O O Hf O O Hf O O Hf Hf O Hf Hf O Hf Hf O O O Hf O O O O Hf O Hf O O Hf Hf O O O O O O La O O O O Nb O O O O O O O Nb La Nb O Nb Nb O O O Nb O O O", "tags": "10001001011011011111001100001111101001110010110010011001110010110010011122221221212122121122222112222121121211221221121211111121211221122211111111111111111111111111111111", "positions_angstrom": [[10.397, 4.884, 9.399], [0.858, 0.258, 6.685], [0.683, 7.931, 6.338], [0.767, 7.976, 7.968], [6.841, 4.348, 13.911], [5.648, 7.048, 6.592], [1.409, 3.101, 6.75], [1.165, 0.041, 14.255], [6.904, 7.275, 5.54], [2.052, 1.397, 14.08], [10.032, 8.881, 12.759], [8.52, 2.298, 8.213], [5.425, 10.49, 11.818], [8.776, 2.61, 10.687], [2.857, 6.079, 8.057], [10.214, 0.878, 12.35], [4.713, 0.788, 13.043], [5.29, 3.813, 13.594], [9.498, 7.243, 11.033], [1.038, 2.721, 13.972], [10.346, 3.455, 6.492], [1.143, 9.414, 5.804], [4.9, 10.203, 14.274], [9.403, 8.848, 11.25], [4.306, 6.373, 5.936], [8.108, 4.556, 6.991], [7.948, 8.412, 7.624], [8.141, 2.042, 5.74], [7.989, 9.664, 11.369], [7.635, 2.565, 9.529], [7.476, 5.398, 16.811], [2.055, 8.123, 9.879], [3.71, 2.782, 16.099], [8.178, 8.204, 6.004], [6.631, 10.374, 10.771], [1.36, 10.481, 8.208], [1.685, 6.778, 5.81], [0.967, 3.034, 10.942], [6.221, 9.37, 9.583], [9.312, 4.402, 14.82], [8.206, 0.493, 6.293], [6.148, 6.028, 7.74], [8.041, 3.412, 14.578], [6.993, 0.261, 7.388], [4.67, 4.896, 12.569], [10.227, 10.286, 13.576], [1.627, 2.932, 8.338], [8.802, 3.104, 6.816], [10.231, 9.575, 10.067], [5.395, 8.51, 7.321], [6.852, 3.969, 9.242], [6.496, 6.747, 12.077], [4.175, 6.719, 10.582], [9.749, 0.4, 6.808], [2.838, 5.842, 6.463], [1.259, 3.983, 9.649], [9.396, 5.703, 10.424], [5.146, 4.806, 17.451], [6.639, 9.308, 8.057], [1.596, 1.596, 6.117], [4.908, 6.479, 12.051], [2.412, 4.269, 6.178], [3.12, 1.125, 12.854], [6.75, 1.34, 10.07], [9.667, 7.594, 5.814], [8.064, 9.692, 5.299], [2.814, 6.623, 9.656], [0.899, 9.18, 9.059], [7.376, 5.182, 8.309], [8.218, 6.039, 9.36], [4.227, 7.496, 13.169], [2.225, 5.173, 10.211], [4.56, 6.632, 22.89], [4.23, 8.382, 24.701], [3.081, 10.132, 24.275], [7.039, 4.882, 24.655], [8.475, 4.882, 20.785], [9.483, 8.385, 24.698], [7.081, 10.136, 22.695], [8.83, 6.692, 19.036], [0.418, 1.382, 23.168], [0.143, 4.999, 17.186], [5.674, 4.881, 23.176], [3.473, 10.165, 18.87], [3.084, 3.132, 24.272], [1.786, 4.888, 24.651], [2.781, 8.314, 15.359], [7.087, 6.626, 22.693], [5.449, 2.253, 13.103], [7.297, 10.148, 20.552], [4.557, 3.132, 22.882], [4.556, 10.135, 22.89], [9.808, 6.636, 22.885], [1.785, 1.382, 24.641], [9.482, 4.888, 24.701], [2.179, 10.146, 20.584], [3.515, 6.623, 18.903], [8.337, 6.632, 24.278], [5.672, 1.384, 23.18], [9.48, 1.378, 24.696], [8.336, 3.133, 24.283], [3.23, 1.379, 20.77], [1.832, 3.136, 22.689], [1.954, 3.116, 20.578], [4.512, 4.838, 19.378], [7.088, 3.133, 22.697], [0.705, 1.368, 21.039], [9.808, 3.136, 22.893], [8.734, 9.969, 19.013], [10.022, 1.221, 19.202], [9.802, 10.132, 22.88], [7.041, 8.382, 24.647], [9.929, 4.928, 19.248], [1.832, 10.129, 22.688], [1.836, 6.632, 22.688], [7.363, 3.176, 20.604], [7.363, 6.7, 20.526], [4.226, 1.387, 24.701], [4.736, 8.496, 19.135], [3.084, 6.631, 24.276], [3.137, 4.912, 20.898], [4.606, 1.38, 19.231], [2.166, 6.671, 20.629], [6.289, 7.058, 18.757], [0.64, 4.88, 20.966], [1.312, 5.761, 14.907], [0.423, 4.886, 23.174], [5.958, 3.113, 19.15], [1.789, 8.384, 24.645], [0.46, 3.056, 19.123], [0.746, 8.352, 21.08], [8.335, 10.132, 24.277], [7.038, 1.386, 24.656], [9.967, 8.371, 19.486], [5.928, 8.38, 20.947], [4.228, 4.878, 24.696], [0.422, 8.386, 23.17], [5.67, 8.384, 23.176], [3.288, 8.397, 20.683], [5.943, 10.227, 19.083], [5.913, 5.018, 20.904], [0.832, 6.693, 19.108], [9.682, 0.961, 17.173], [8.48, 1.482, 20.521], [1.719, 7.039, 16.948], [2.997, 1.502, 15.378], [7.328, 9.268, 16.988], [5.95, 1.404, 21.021], [0.756, 10.112, 19.193], [4.494, 8.41, 14.854], [9.126, 10.224, 14.746], [4.48, 3.706, 14.978], [6.08, 7.111, 14.973], [4.772, 2.156, 17.153], [2.368, 3.673, 16.443], [8.306, 3.578, 18.615], [8.565, 2.448, 13.428], [9.946, 2.739, 12.084], [8.149, 6.539, 13.574], [6.73, 3.786, 17.368], [9.348, 4.859, 11.83], [0.706, 4.252, 15.572], [9.074, 9.771, 16.632], [7.395, 2.73, 15.885], [10.357, 8.563, 17.295], [8.477, 8.393, 20.92], [6.886, 7.327, 16.713], [4.974, 8.228, 16.86], [8.485, 7.53, 15.687], [3.377, 3.186, 19.115]]}, "structure_after_r2SCAN": {"cell_angstrom": [10.5, 10.5, 30.0], "elements": "O Si Si O O Si Si O O Si O O O O O O Si Si O O O O O Si O O O O O Si O O Si Si Si O O O O O Si O Si O O Si O Si O O O O O O Si Si Si O Si O Si O O O O O Si Si Si O O O O O Hf O O O O O Hf O Hf O Hf O O O O Hf O O O O O Hf O Hf Hf O Hf O O Hf Hf O O O O Hf O O Hf O O Hf Hf O Hf Hf O Hf Hf O O O Hf O O O O Hf O Hf O O Hf Hf O O O O O O La O O O O Nb O O O O O O O Nb La Nb O Nb Nb O O O Nb O O O", "tags": "10001001011011011111001100001111101001110010110010011001110010110010011122221221212122121122222112222121121211221221121211111121211221122211111111111111111111111111111111", "positions_angstrom": [[10.483, 5.005, 9.366], [0.858, 0.258, 6.685], [0.683, 7.931, 6.338], [0.767, 7.976, 7.968], [6.742, 4.541, 13.772], [5.648, 7.048, 6.592], [1.409, 3.101, 6.75], [1.099, 0.207, 14.143], [6.904, 7.275, 5.54], [1.975, 1.576, 13.917], [9.965, 9.028, 12.757], [8.52, 2.298, 8.213], [5.343, 10.62, 11.706], [8.8, 2.784, 10.657], [2.857, 6.079, 8.057], [10.158, 1.013, 12.176], [4.646, 1.004, 12.876], [5.202, 4.028, 13.377], [9.49, 7.334, 11.014], [0.92, 2.86, 13.75], [10.346, 3.455, 6.492], [1.143, 9.414, 5.804], [4.891, 10.531, 14.166], [9.368, 8.939, 11.224], [4.306, 6.373, 5.936], [8.108, 4.556, 6.991], [7.948, 8.412, 7.624], [8.141, 2.042, 5.74], [7.945, 9.722, 11.366], [7.671, 2.601, 9.538], [7.635, 5.889, 16.778], [2.027, 8.148, 9.882], [3.548, 3.11, 15.858], [8.178, 8.204, 6.004], [6.6, 10.425, 10.738], [1.36, 10.481, 8.208], [1.685, 6.778, 5.81], [0.997, 3.118, 10.911], [6.212, 9.388, 9.575], [9.173, 4.605, 14.694], [8.206, 0.493, 6.293], [6.148, 6.028, 7.74], [7.927, 3.587, 14.427], [6.993, 0.261, 7.388], [4.643, 5.118, 12.349], [10.154, 10.512, 13.438], [1.627, 2.932, 8.338], [8.802, 3.104, 6.816], [10.21, 9.619, 10.031], [5.395, 8.51, 7.321], [6.852, 3.969, 9.242], [6.572, 6.874, 11.932], [4.221, 6.898, 10.463], [9.749, 0.4, 6.808], [2.838, 5.842, 6.463], [1.311, 4.048, 9.624], [9.451, 5.794, 10.382], [5.157, 5.386, 17.039], [6.639, 9.308, 8.057], [1.596, 1.596, 6.117], [4.975, 6.694, 11.919], [2.412, 4.269, 6.178], [3.04, 1.288, 12.696], [6.802, 1.366, 10.046], [9.667, 7.594, 5.814], [8.064, 9.692, 5.299], [2.833, 6.672, 9.633], [0.899, 9.18, 9.059], [7.376, 5.182, 8.309], [8.245, 6.046, 9.338], [4.38, 7.736, 13.055], [2.301, 5.213, 10.217], [4.479, 7.533, 22.571], [4.149, 9.282, 24.382], [3.001, 11.033, 23.956], [6.958, 5.783, 24.335], [8.404, 5.781, 20.411], [9.402, 9.286, 24.379], [7.001, 11.036, 22.376], [8.665, 7.624, 18.594], [0.337, 2.283, 22.849], [0.033, 5.614, 16.885], [5.594, 5.782, 22.857], [3.389, 10.988, 18.612], [3.004, 4.032, 23.953], [1.706, 5.788, 24.332], [2.875, 8.534, 15.198], [7.007, 7.527, 22.374], [5.361, 2.476, 12.878], [7.204, 11.039, 20.235], [4.477, 4.033, 22.563], [4.475, 11.036, 22.571], [9.728, 7.536, 22.566], [1.704, 2.283, 24.322], [9.402, 5.788, 24.382], [2.067, 11.011, 20.264], [3.406, 7.49, 18.554], [8.257, 7.533, 23.959], [5.592, 2.285, 22.86], [9.4, 2.279, 24.377], [8.255, 4.034, 23.964], [3.12, 2.247, 20.479], [1.751, 4.037, 22.369], [1.988, 4.04, 20.272], [4.522, 5.812, 19.003], [7.007, 4.034, 22.378], [0.616, 2.312, 20.741], [9.727, 4.037, 22.574], [8.635, 11.004, 18.622], [9.906, 2.275, 19.006], [9.721, 11.033, 22.561], [6.96, 9.283, 24.328], [9.848, 5.774, 18.942], [1.751, 11.03, 22.369], [1.756, 7.533, 22.369], [7.316, 4.011, 20.338], [7.27, 7.549, 20.228], [4.146, 2.288, 24.382], [4.63, 9.307, 18.818], [3.004, 7.532, 23.957], [3.114, 5.842, 20.54], [4.519, 2.205, 18.984], [2.052, 7.541, 20.243], [6.075, 7.554, 18.58], [0.576, 5.835, 20.636], [1.093, 5.996, 14.509], [0.342, 5.787, 22.855], [5.952, 3.916, 18.873], [1.708, 9.285, 24.326], [0.516, 4.006, 18.858], [0.644, 9.224, 20.728], [8.255, 11.032, 23.958], [6.958, 2.287, 24.337], [9.875, 9.309, 19.146], [5.848, 9.231, 20.596], [4.148, 5.779, 24.376], [0.341, 9.287, 22.851], [5.59, 9.284, 22.857], [3.189, 9.243, 20.373], [5.874, 11.051, 18.755], [5.855, 5.833, 20.639], [0.669, 7.584, 18.698], [9.768, 2.032, 16.864], [8.416, 2.291, 20.419], [1.031, 7.749, 16.31], [2.894, 1.759, 15.22], [7.459, 9.777, 16.779], [5.868, 2.261, 20.716], [0.604, 11.073, 18.932], [4.602, 8.722, 14.737], [9.031, 10.715, 14.577], [4.28, 3.978, 14.687], [6.29, 7.546, 14.874], [4.621, 2.672, 16.959], [2.183, 3.954, 16.2], [8.426, 4.072, 18.482], [8.484, 2.603, 13.326], [9.984, 2.919, 12.067], [8.194, 6.74, 13.483], [6.701, 4.374, 17.127], [9.454, 4.977, 11.805], [0.556, 4.584, 15.411], [9.019, 10.86, 16.494], [7.27, 3.039, 15.795], [10.288, 9.622, 16.979], [8.389, 9.309, 20.524], [7.132, 7.901, 16.576], [5.142, 8.838, 16.622], [8.721, 7.779, 15.548], [3.42, 4.079, 18.835]]}, "run_times": ["melt and quench of 2 cells with the learned potential PET-MAD, 64 runs (170 atoms): 2,543 to 5,488 s each on 4 vCPUs (AMD EPYC, Intel Xeon).", "r²SCAN relaxation, 128 runs (170 atoms): 110 to 845 s each on 16 vCPUs (AMD EPYC, Intel Xeon).", "HSE06 single point, 4 runs (170 atoms): 463 to 545 s each on 16 vCPUs (AMD EPYC)."]}